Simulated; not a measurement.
{"formula": "SrNH", "space_group": "Pnma", "property": "quasiparticle band gap", "method": {"name": "G₀W₀ from r²SCAN, without phonons or spin–orbit coupling, but for the values that name the coupling", "program": "dft", "known_error": "In our tests on 44 semiconductors without heavy atoms, none an oxide, G₀W₀ from r²SCAN missed the measured band gap by 0.15 eV on average, and was more often too wide."}, "notes": ["For the gap with spin–orbit coupling, each band edge is moved as the coupling moves it in r²SCAN.", "Excitons absorb light below this gap: by some tens of meV in a covalent semiconductor, by up to several tenths of an eV in an oxide, and by 1 to 4 eV where molecular ions or separate groups, such as NO₂⁻ or VO₄³⁻, hold them.", "The DFT code gives the quasiparticle levels, and our own scripts extrapolate them in plane waves and k-points and interpolate them onto a denser mesh of k-points.", "Coordinates of k are in the reciprocal axes of the conventional cell."], "caution": "Some of these results are doubtful; see the notes after them.", "structure": {"cell": {"a": 7.535, "b": 3.945, "c": 5.6}, "sites": [["Sr", "4c", 0.1472, 0.25, 0.1918], ["N", "4c", 0.1156, 0.25, 0.7371], ["H", "4c", 0.018, 0.25, 0.6084]], "relaxed_in": "r²SCAN", "starting_structure": "a calculated one from the Materials Project"}, "values": {"band_gap_eV": 3.87, "gap_type": "direct, or nearly so", "valence_top_at": "Γ", "conduction_bottom_at": "Γ", "least_direct_gap_eV": 3.87, "numerical_error_eV": 0.08, "quasiparticle_weight_at_valence_top": 0.76, "quasiparticle_weight_at_conduction_bottom": 0.83, "gap_between_the_same_states_in_r²SCAN_eV": 2.46, "gap_between_the_same_states_with_bare_exchange_eV": 10.1, "band_gap_with_spin_orbit_eV": 3.86, "least_direct_gap_with_spin_orbit_eV": 3.86}, "ground_state": {"method": "r²SCAN", "program": "dft", "energy_above_hull_meV_per_atom": 0, "band_gap_eV": 2.41, "magnetic_order": "none"}, "notes_on_the_results": {"notes": ["Other k-points, in another valley or along a flat band, lie so near an edge in energy that whether the gap is direct is too close to tell. Taken at face value, the conduction band is about as high at the zone-boundary point k = (0, 0.5, 0) as at Γ.", "In r²SCAN the conduction-band bottom is at a point near k = (0, 0.46, 0), where G₀W₀'s band is too near its own bottom to tell which is lower.", "In r²SCAN, G₀W₀'s two edge states lie 0.05 eV farther apart than r²SCAN's own band edges.", "On 32 k-points, with the screening and the empty bands cut off at 100 eV, G₀W₀'s gap is an unconverged 3.37 eV. Extrapolating the mesh, from 16 and 32 points, changes that by +0.01 eV. Extrapolating the basis, by runs with harder PAW files and cutoffs of up to 260 eV on a coarser mesh, and by a remainder that is fitted to higher cutoffs in small cells, changes it by +0.48 eV. The numerical error is about ±0.08 eV, mostly from the basis.", "Spin–orbit coupling changes r²SCAN's gap by under 0.02 eV.", "The remaining notes are on the crystal's structure and ground state.", "Learned potentials relaxed some other structures of this formula and put them higher, and DFT didn't calculate them, so one may still be lower."]}, "run_times": {"this_property": ["G₀W₀@r²SCAN quasiparticle energies with their ground state, 6 runs (12 atoms): from 13 s (4 k-points, 410 bands, 100 eV screening cutoff) to 2.0 min (4 k-points, 1,617 bands, 260 eV screening cutoff) on 4 vCPUs (Intel Xeon), summing to 4.7 min.", "r²SCAN single point with band energies, 2 runs (12 atoms, 48 k-points): 8 s (bands at 5 k-points) and 10 s (bands at 2 k-points) on 4 vCPUs (Intel Xeon).", "r²SCAN+SOC single point with band energies (12 atoms, 48 k-points, with a search for the band edges over many further k-points): 5 s on 16 vCPUs (AMD EPYC).", "Together these used 21 vCPU-minutes."]}}